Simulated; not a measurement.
{"formula": "AgHg(CO3)2", "space_group": "C2/c", "property": "magnetic ground state among collinear orders", "method": {"name": "r²SCAN", "program": "dft", "known_error": "On insulators without a U in our tests, it told rightly whether a magnet has a net moment or is an antiferromagnet in 124 of 135, missed measured ordered moments by 0.4 μB on average, and gave an order to 9 of 22 that really have none. Its competing phases and elements may have used any of our builds. Put on one zero, their energies agreed within 0.13 meV per atom in nine of ten, but about one magnetic run in fifty ended in another state."}, "notes": ["The moments are spins alone, and a site's is that within a sphere whose radius is about 0.4 of its atom's shortest bond.", "A label such as O1 counts that element's sites, in the structure's order.", "The values with spin–orbit coupling rest on a further run, with no atom moved and the spins started along c. All the others leave it out."], "caution": "Some of these results are doubtful; see the notes after them.", "structure": {"cell": {"a": 8.351, "b": 10.104, "c": 6.012, "beta": 106.93}, "sites": [["Ag", "4e", 0, 0.116, 0.25], ["Hg", "4e", 0, 0.6235, 0.25], ["C", "8f", 0.2482, 0.1448, 0.7437], ["O", "8f", 0.1239, 0.0805, 0.6107], ["O", "8f", 0.1309, 0.4227, 0.1263], ["O", "8f", 0.2495, 0.2283, 0.2527]], "relaxed_in": "r²SCAN", "starting_structure": "a calculated one from the Alexandria database"}, "values": {"magnetic_order": "antiferromagnetic", "kind_of_order_is_decided_in_this_method": true, "net_moment_μB_per_formula_unit": 0.0, "site_moments_μB": {"Ag": [0.32, -0.32], "O1": [0.08, -0.08]}, "with_spin_orbit": {"sizes_of_spin_moments_μB": {"Ag": 0.32}}, "without_it_on_the_same_k_points": {"sizes_of_spin_moments_μB": {"Ag": 0.32}}, "list_of_orders": [{"order": "the ground state's order (spins opposed in all of the Ag–Ag pairs at 3.81 Å, none at 5.16 Å and all at 6.52 Å)", "energy_meV_per_magnetic_atom": -23}, {"order": "spins opposed in all of the Ag–Ag pairs at 3.81 Å, half at 5.16 Å and half at 6.52 Å", "energy_meV_per_magnetic_atom": -22}, {"order": "spins opposed in all of the Ag–Ag pairs at 3.81 Å, all at 5.16 Å and none at 6.52 Å", "energy_meV_per_magnetic_atom": -21}, {"order": "spins opposed in half of the Ag–Ag pairs at 3.81 Å, none at 5.16 Å and half at 6.52 Å", "energy_meV_per_magnetic_atom": -8.8}, {"order": "parallel spins", "energy_meV_per_magnetic_atom": 0}]}, "ground_state": {"method": "r²SCAN", "program": "dft", "energy_above_hull_meV_per_atom": 35}, "notes_on_the_results": {"notes": ["By their coarse meshes of k-points, the list's energies can be several meV off.", "Spins are opposed in all of the Ag–Ag pairs at 3.81 Å and in none at 5.15 Å. The spins form alternating (1 0 −1) layers, 2.7 Å apart.", "This is the lowest state found from 11 collinear starts. The list's distances and energies, per Ag, are from rougher runs with fewer k-points, on the structure relaxed from parallel spins. With the two compared states relaxed and with the full k-points, this state lies 30 meV per Ag below parallel spins. The list leaves out further states, from −7.8 up. In the list, the states at −8.8 and 0 are metals.", "The ground state's band edges weren't searched for again with spin–orbit coupling, so its gap with that may be too wide.", "Without a U, the gap in r²SCAN of a compound with moments on an open d shell can be several times too narrow."]}}